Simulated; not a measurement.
{"formula": "Rb4RuH6", "space_group": "R-3c", "property": "Mössbauer parameters", "of": {"nucleus": "99Ru"}, "method": {"name": "r²SCAN", "program": "dft", "known_error": "In our tests its isomer shifts missed 11 measured ones by 0.06 mm/s on average, of a range of 1.9."}, "notes": ["The parameters are for atoms at rest. Velocities are for the γ ray of 89.4 keV. The coupling is eQVzz, for the excited level's tabulated quadrupole moment Q of +231 mb (Stone, IAEA, INDC(NDS)-0833, 2021).", "The isomer shift is against Ru metal, from the density at the nucleus by a straight line that is fitted to the measured shifts of 11 sites. Four of those are complex ions, which we calculated in salts of our own choice. We haven't compared this nucleus's calculated couplings with measured ones."], "structure": {"cell": {"a": 10.548, "c": 13.595}, "sites": [["Rb", "6a", 0, 0, 0.25], ["Rb", "18e", 0.3664, 0, 0.25], ["Ru", "6b", 0, 0, 0], ["H", "36f", 0.0147, 0.1442, 0.4254]], "relaxed_in": "r²SCAN", "starting_structure": "a guess, made by putting other elements into another crystal's structure, and relaxing or resizing it with learned potentials"}, "values": {"sites": {"Ru": {"isomer_shift_mm_per_s": -0.4, "quadrupole_coupling_mm_per_s": -0.02, "Vzz_1e21_V_per_m2": -0.26, "asymmetry": 0, "Vzz_axis": "along c"}}}, "ground_state": {"method": "r²SCAN", "program": "dft", "energy_above_hull_meV_per_atom": 40, "magnetic_order": "none"}, "notes_on_the_results": {"notes": ["By Löwdin's projections, Ru's d orbitals hold 7.70 electrons, and dxy + dx²−y² − (dxz + dyz)/2 − dz² is −0.02, with z along the axis of Vzz. These counts move charge from anions to cations, so they compare only between sites with like neighbours, and to about 0.03 electron. A positive imbalance makes Vzz more positive, but uneven p orbitals, which aren't counted, often outweigh it.", "The remaining notes are on the crystal's structure and ground state.", "At its size, the gap in r²SCAN is typically 20 to 40% too narrow, by our tests, and can be under half the real one."]}, "run_times": {"this_property": ["r²SCAN single point with electric field gradients (22 atoms, 108 k-points): 16 s on 4 vCPUs (Intel Xeon).", "r²SCAN single point (22 atoms, 108 k-points): 32 s on 4 vCPUs (Intel Xeon).", "Together these used 3.2 vCPU-minutes."]}}